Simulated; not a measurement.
{"formula": "Sn5Se7", "space_group": "C2/m", "property": "Seebeck coefficient against doping and temperature", "of": {"carriers": "electrons"}, "method": {"name": "Boltzmann equation at a constant relaxation time, on HSE06's bands with spin–orbit coupling, as our own script fitted them to its levels and r²SCAN's", "program": "The DFT code and BoltzTraP2 26.3.1", "known_error": "In our tests on five undoped semimetals at 300 K, it had the wrong sign in two, and missed the measured coefficients by 8 to 79 μV/K, while it gave another, Fe₂VAl, a false gap of about 1 eV. In later tests with the DFT code on ScAs and WSi₂, whose bands overlap by over 1 eV, it had the right signs, and missed their small coefficients by up to 7 μV/K. Our only test on a doped crystal whose bands overlap by over 0.1 eV in r²SCAN was Cu₃SbSe₄, which is really a semiconductor, and there it missed measured coefficients by up to 370 μV/K. Our checks add no k-points between the lines that a note describes, so a value can occasionally be off by several times what they show, above all where many bands cross near an edge, as in a supercell."}, "notes": ["Each mass is that of one parabolic band with as many electrons and the same conductivity or Seebeck coefficient. Those are of the electrons alone, and count the undoped crystal's own among them.", "The values without an axis are for grains of all orientations side by side. In so low a symmetry the axes are the conductivity's principal ones, which are found anew at each doping and temperature.", "While one sign of carrier conducts, the coefficient depends on how the relaxation time changes with energy, and not on its length. The second set of values has scattering in proportion to the density of states, which in doped crystals missed measurements by more, nearly always falling short, and sometimes had the wrong sign. Among undoped semimetals it had the measured sign in CoSi, NbP, NbAs, TaAs and ScAs, but on r²SCAN's bands not in Fe₂VAl.", "The highest power factor is sought among the dopings of 10¹⁷ to 10²¹ per cm³ that give the coefficient the carriers' own sign, and leave the Fermi level within 0.5 eV of the overlap.", "Doping only moves the Fermi level in the static crystal's bands, which is crude at 10²¹ per cm³. Phonon drag and polarons are left out, and whether the crystal can be so doped or so heated isn't calculated."], "caution": "Some of these results are doubtful; see the notes after them.", "values": {"net_doping_per_cm3": [1e+18, 1e+19, 1e+20, 1e+21], "seebeck_coefficient_microvolt_per_K": {"300 K": [-6, -7, -12, -25], "600 K": [2, 1, -6, -31], "900 K": [8, 7, 2, -24]}, "seebeck_coefficient_with_scattering_by_density_of_states_microvolt_per_K": {"300 K": [21, 20, 13, 18], "600 K": [35, 34, 32, 27], "900 K": [42, 42, 42, 42]}, "seebeck_coefficient_by_axis_microvolt_per_K": {"best conducting": {"300 K": [-1, -2, -7, -18], "600 K": [14, 13, 6, -17], "900 K": [24, 24, 19, -4]}, "second": {"300 K": [null, null, null, null], "600 K": [null, null, null, null], "900 K": [null, null, null, null]}, "third": {"300 K": [null, null, null, null], "600 K": [null, null, null, null], "900 K": [null, null, null, null]}}, "conductivity_over_relaxation_time_1e18_per_ohm_m_s": {"300 K": [null, null, null, 64], "600 K": [null, null, null, 62], "900 K": [null, null, null, 60]}, "conductivity_over_relaxation_time_by_axis_1e18_per_ohm_m_s": {"best conducting": {"300 K": [100, 100, 110, 140], "600 K": [120, 120, 120, 140], "900 K": [130, 130, 130, 130]}, "second": {"300 K": [null, null, null, null], "600 K": [null, null, null, null], "900 K": [null, null, null, null]}, "third": {"300 K": [null, null, null, null], "600 K": [null, null, null, null], "900 K": [null, null, null, null]}}, "undoped_seebeck_coefficient_microvolt_per_K": {"300 K": -6, "600 K": 2, "900 K": 8}, "undoped_seebeck_coefficient_with_scattering_by_density_of_states_microvolt_per_K": {"300 K": 21, "600 K": 35, "900 K": 42}, "undoped_seebeck_coefficient_by_axis_microvolt_per_K": {"best conducting": {"300 K": -1, "600 K": 14, "900 K": 24}, "second": {"300 K": null, "600 K": null, "900 K": null}, "third": {"300 K": null, "600 K": null, "900 K": null}}, "undoped_conductivity_over_relaxation_time_1e18_per_ohm_m_s": {"300 K": null, "600 K": null, "900 K": null}, "undoped_conductivity_over_relaxation_time_by_axis_1e18_per_ohm_m_s": {"best conducting": {"300 K": 100, "600 K": 120, "900 K": 130}, "second": {"300 K": null, "600 K": null, "900 K": null}, "third": {"300 K": null, "600 K": null, "900 K": null}}, "undoped_carriers_of_each_sign_per_cm3": {"300 K": 1.7e+20, "600 K": 2.3e+20, "900 K": 3.3e+20}, "fermi_level_above_the_conduction_band_bottom_eV": {"300 K": [0.11, 0.11, 0.13, 0.27], "600 K": [0.1, 0.1, 0.12, 0.25], "900 K": [0.09, 0.09, 0.11, 0.23]}, "conductivity_mass_in_electron_masses": {"300 K": [null, null, null, 0.45], "600 K": [null, null, null, 0.51], "900 K": [null, null, null, 0.62]}, "seebeck_mass_in_electron_masses": {"300 K": [1.1, 1.1, 1.1, 0.99], "600 K": [1.1, 1.1, 1.1, 0.95], "900 K": [1.1, 1.1, 1.1, 0.92]}, "highest_power_factor_over_relaxation_time_1e10_W_per_m_K2_s": {"300 K": null, "600 K": null, "900 K": null}, "doping_at_that_power_factor_per_cm3": {"300 K": null, "600 K": null, "900 K": null}, "seebeck_coefficient_at_that_power_factor_microvolt_per_K": {"300 K": null, "600 K": null, "900 K": null}, "overlap_of_these_bands_eV": 0.25}, "structure": {"cell": {"a": 13.222, "b": 4.012, "c": 12.471, "beta": 104.15}, "sites": [["Sn", "2a", 0, 0, 0], ["Sn", "4i", 0.1245, 0, 0.4388], ["Sn", "4i", 0.3349, 0, 0.1815], ["Se", "2d", 0, 0.5, 0.5], ["Se", "4i", 0.0131, 0, 0.7879], ["Se", "4i", 0.2697, 0, 0.6378], ["Se", "4i", 0.3523, 0, 0.9609]], "relaxed_in": "r²SCAN+rVV10", "starting_structure": "a calculated one from the Alexandria database"}, "ground_state": {"method": "r²SCAN+rVV10", "program": "dft", "energy_above_hull_meV_per_atom": 28, "magnetic_order": "none"}, "notes_on_the_results": {"notes": ["The bands are r²SCAN's, corrected by a fit to HSE06's own levels at 48 k-points. Near the edges the fit misses a point that is left out of it by about 15 meV, on average.", "The bands have an overlap of 0.25 eV. A narrow gap or an overlap can change much with the method, and these results with it. HSE06 was made self-consistent on a thin k-mesh, which can widen a narrow gap by about 0.05 eV.", "The sums count the calculated bands' states within 1.2 eV of the band edges, with BoltzTraP2's limit on the Fermi function's argument (fd._FD_XMAX) set to 60. For the second set, our script finds the mean squared velocity at each energy in bins of 0.005 meV, on up to eight randomly shifted k-meshes.", "BoltzTraP2 interpolated the bands from 5,486 k-points that symmetry leaves distinct, and misses further points near the edges by about 2 meV. The crystal's lattice planes lie up to 12.1 Å apart, so each k-point near a band edge was put on a line of 16 across the zone, at right angles to those planes. As a check, the sums were repeated with lines of half as many, and with a Fourier series that is smoother from one line to the next, and on a coarser mesh of the interpolated bands, each time with other random shifts. That changes the given tables of Seebeck coefficients and conductivities by 5% or less, with a coefficient's size taken as at least 86 μV/K and at most 500. Any that it changes by over 5%, or doesn't give, is null, as is an axis's coefficient wherever its conductivity is. So is any mass or power factor that rests on one, or itself changes by over 10%, or whose best doping isn't settled.", "If the real crystal has a gap, even HSE06 may leave it too narrow or closed, since the structure was relaxed without one, which can move the bonds that set it.", "The undoped crystal's own electrons and holes change the coefficient by 10 μV/K or more up to 10²⁰ per cm³ at 300 K, up to 10²¹ at 600 K and up to 10²¹ at 900 K, and the second set's often at heavier doping and lower temperature too. Those values, of which some even have their sign reversed, hang on the overlap, and on giving electrons and holes the same relaxation time.", "The undoped values hang on the overlap, and the coefficient above all on the assumption that electrons and holes have the same relaxation time. At 300 K the two sets disagree even in its sign, so the bands alone don't settle it."]}, "run_times": {"this_property": ["r²SCAN single point (12 atoms, 36 k-points): 10 s on 4 vCPUs (AMD EPYC).", "r²SCAN single point (12 atoms, 288 k-points): 13 s on 16 vCPUs (AMD EPYC).", "r²SCAN single point with band energies, 3 runs (12 atoms, 150 k-points): from 15 s (bands at 30 k-points) to 23 s (bands at 48 k-points) on 16 vCPUs (AMD EPYC), summing to 58 s.", "r²SCAN+SOC single point with band energies, 70 runs (12 atoms, 160 k-points): from 40 s (bands at 6 k-points) to 4.9 min (bands at 87 k-points) on 16 vCPUs, summing to 2.6 h.", "Gaussian-process model of a hybrid's correction to the bands, 4 runs: 2 to 3 s each on 4 vCPUs, summing to 10 s.", "HSE06+SOC single point with band energies, 6 runs (12 atoms, 15 k-points, light settings): from 4.2 min (bands at 6 k-points) to 18 min (bands at 9 k-points) on 32 vCPUs (AMD EPYC), summing to 50 min.", "BoltzTraP2, band interpolation and Boltzmann transport, 4 runs (12 atoms, 6 bands): from 1.9 min (2,750 irreducible k-points) to 6.5 min (5,486 irreducible k-points) on 16 vCPUs, summing to 18 min.", "Together these used 74 vCPU-hours."]}}